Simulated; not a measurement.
{"formula": "Y2PdPt", "space_group": "Pmc2_1", "property": "orbital make-up of the electronic states", "method": {"name": "r²SCAN, with Löwdin's projections of the states", "program": "our DFT code", "known_error": "In our tests on 61 crystals, our DFT code and VASP agreed within 0.05 eV on a centre and 1 point on a share nine times in ten, but another choice of orbitals often changes a share by 10 to 60% of itself, and typically moves a centre by 0.1 eV, or by 0.3 for an early metal's d and 0.7 for a metal's p."}, "notes": ["Our DFT code projects the states on free atoms' orbitals, made orthogonal by Löwdin's method, and our own script averages over energy, so counts and shares are approximate.", "A shell's centre is the mean energy of the middle 80% of its filled states, over all its element's atoms, and its marks are the means around their 10% and 90% points. Its count includes its share of the bonds, so a formally empty shell has one too.", "Energies are from the Fermi level, and states are counted down to −12 eV, or −17 for Y 4d. A shell may have gaps between its marks, so its centre is a mean and needn't be a level. Weight in a distant band can pull a mark far out, and the centre too.", "Densities of states are of both spins, and are converged to about 5%, except beside narrow peaks and in dips. Those at the Fermi level are averaged over about 0.1 eV, so beside a steep edge they take in its tail.", "The rest of the states lies in shells that aren't named, such as most elements' outer s, or in no orbital, as between the atoms. Most metals' empty p shells aren't projected on, so their neighbours' counts and shares take in part of that weight.", "The d shell of Y is wide enough to take in part of the neighbours' states, so its weight in the filled states and at the Fermi level can be too high.", "These states are calculated without spin–orbit coupling, which would split Pt 5d."], "values": {"filled_shells": {"Y 4d": {"electrons_per_atom": 1.9, "centre_eV": -2.5, "lower_mark_eV": -4.6, "upper_mark_eV": -0.3}, "Pd 4d": {"electrons_per_atom": 9.3, "centre_eV": -3.4, "lower_mark_eV": -4.4, "upper_mark_eV": -2.4}, "Pt 5d": {"electrons_per_atom": 9.0, "centre_eV": -3.48, "lower_mark_eV": -4.4, "upper_mark_eV": -2.4}}, "states_at_the_fermi_level_per_eV_per_atom": 0.62, "mean_states_per_eV_per_atom_in_ranges_from_the_fermi_level": {"−1.5 to 0 eV": 0.35, "−0.3 to 0 eV": 0.53, "0 to 0.3 eV": 0.62, "0 to 1.5 eV": 0.7}, "shares_at_the_fermi_level_percent": {"Y 4d": 65, "Pt 5d": 5, "Pd 4d": 4, "the rest": 27}, "states_at_the_fermi_level_per_eV_per_atom_of_its_element": {"Y 4d": 0.8, "Pd 4d": 0.097, "Pt 5d": 0.12}}, "structure": {"cell": {"a": 4.536, "b": 5.543, "c": 7.045}, "sites": [["Y", "2a", 0, 0.1041, 0], ["Y", "2b", 0.5, 0.3875, 0.3673], ["Pd", "2a", 0, 0.4067, 0.6436], ["Pt", "2b", 0.5, 0.1017, 0.7262]], "relaxed_in": "r²SCAN", "starting_structure": "a calculated one from the Open Quantum Materials Database"}, "ground_state": {"method": "r²SCAN", "program": "our DFT code", "energy_above_hull_meV_per_atom": 0, "magnetic_order": "none"}, "notes_on_the_results": {"notes": ["Within 1.5 eV of the Fermi level the density of states, per eV and atom and averaged over about 0.1 eV, is highest (1.09) at +1.00 eV. It stays above half of that from −0.08 to +1.28 eV. Within 1.5 eV of the Fermi level it is lowest (0.10) at −1.30 eV."]}, "run_times": {"this_property": ["Our DFT code, r²SCAN single point with density of states (8 atoms, 280 k-points, 1,800-point k-mesh for the density of states): 42 s on 16 vCPUs (AMD EPYC)."]}}